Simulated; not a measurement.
{"formula": "Ba2OSe", "space_group": "Cmc2_1", "property": "effective masses", "method": {"name": "r²SCAN+rVV10 without spin–orbit coupling or phonons, as the bare bands' conductivity masses, averaged over each edge's carriers at 300 K", "program": "The DFT code and BoltzTraP2 26.3.1", "known_error": "In our tests against HSE06 with spin–orbit coupling, r²SCAN's mean masses were 8% off for the electrons of 12 semiconductors and 13% off for the holes of nine, which were mostly too light."}, "notes": ["A carrier's mass is the harmonic mean over directions.", "The distance to the next band is the least at one k-point, among the states within 0.1 eV of the edge.", "Coordinates of k are in the reciprocal axes of the conventional cell.", "The remaining notes are on the crystal's structure and ground state.", "The gap in r²SCAN+rVV10 is typically 20 to 30% too narrow, by our tests."], "caution": "The crystal's structure or ground state is in some doubt; see the notes after the results.", "values": {"electron_mass_mₑ": 0.48, "electron_masses_by_direction_mₑ": {"along a": 0.39, "along b": 0.5, "along c": 0.61}, "electron_density_of_states_mass_mₑ": 0.46, "effective_density_of_conduction_states_at_300_K_per_cm3": 7.9e+18, "conduction_bottom_at": "Γ", "distance_to_the_next_conduction_band_eV": 0.88, "hole_mass_mₑ": 2.2, "hole_masses_by_direction_mₑ": {"along a": 1.6, "along b": 2.5, "along c": 2.7}, "hole_density_of_states_mass_mₑ": 3.0, "effective_density_of_valence_states_at_300_K_per_cm3": 1.3e+20, "valence_top_at": "zone-boundary point k = (0, 1, 0)", "distance_to_the_next_valence_band_eV": 0.0}, "structure": {"cell": {"a": 4.408, "b": 16.903, "c": 6.823}, "sites": [["Ba", "4a", 0, 0.057, 0], ["Ba", "4a", 0, 0.3303, 0.0849], ["O", "4a", 0, 0.0808, 0.6406], ["Se", "4a", 0, 0.3194, 0.6038]], "relaxed_in": "r²SCAN+rVV10", "starting_structure": "a calculated one from the Open Quantum Materials Database"}, "ground_state": {"method": "r²SCAN+rVV10", "program": "dft", "energy_above_hull_meV_per_atom": 142, "magnetic_order": "none"}, "notes_on_the_results": {"notes": ["The remaining notes are on the crystal's structure and ground state.", "Another structure of this formula, one built by analogy with a form of Ba₂OTe, in space group P4/nmm, lies 114 meV per atom below the crystal."]}, "run_times": {"this_property": ["r²SCAN+rVV10 single point with band energies, 2 runs (8 atoms, 48 k-points): 17 s (bands at 42 k-points) and 20 s (bands at 27 k-points) on 4 vCPUs.", "r²SCAN+rVV10 single point with band energies, 4 runs (8 atoms, 48 k-points): from 12 s (bands at 250 k-points) to 18 s (bands at 320 k-points) on 16 vCPUs (AMD EPYC), summing to 59 s.", "BoltzTraP2, band interpolation and Boltzmann transport (8 atoms, 6 bands, 533 irreducible k-points): 24 s on 4 vCPUs (AMD EPYC).", "Together these used 20 vCPU-minutes."]}}